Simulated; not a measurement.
{"formula": "Sr6CdSn(BO3)6", "space_group": "R-3", "property": "lattice thermal conductivity", "of": {"temperature_K": 600}, "method": {"name": "the phonons' Boltzmann equation with three-phonon, four-phonon and isotope scattering, and wave-like tunnelling between branches, on forces from r²SCAN", "program": "The DFT code, phono3py 4.13 and FourPhonon 1.3, with our own scripts for the force constants", "known_error": "In our test of r²SCAN near 300 K on 7 crystals with such strongly damped phonons, it was typically a factor of 1.4 from the measured value, and mostly too low."}, "notes": ["The crystal is taken as perfectly ordered, and any mixing of its elements on one kind of site, as in a solid solution, would usually lower the conductivity, and greatly if their masses differ widely.", "The conductivity is a mean over directions, for the perfect lattice as it is at 0 K, whether or not that survives to this temperature.", "The force constants were fitted to the forces in 48 randomly displaced supercells, with Born charges found by perturbation theory with r²SCAN.", "The strongest bonds set the cubic forces' share, which says little of a loosely held atom.", "The carriers' medians are weighted by the heat that each mode carries, and that of the free path needn't be the product of the other two. These medians follow whichever modes still carry the heat, so more scattering can raise them.", "Branches are counted from the lowest at each wavevector.", "The phonons' mesh has 135 wavevectors, and a listed mode's share of the heat is that of all its equivalent wavevectors together. The modes nearest Γ also stand for the longer waves that the mesh misses, so their shares, and those of the lowest frequencies, depend on the mesh. The four-phonon rates are sampled at random, so the lifetime and share of a mode that is scattered mostly that way can be far off.", "Tunnelling between branches is in the conductivity, and is left out of the shares of the heat and of the medians.", "An element's sites are numbered in the order in which the structure lists them.", "Wavevectors q are in the reciprocal axes of the conventional cell.", "The values leave out spin–orbit coupling.", "The remaining notes are on the crystal's structure and ground state.", "The gap in r²SCAN is typically 20 to 30% too narrow, by our tests."], "caution": "Some of these results are doubtful; see the notes after them.", "values": {"conductivity_W_per_m_K": 1.2, "conductivity_by_axis_W_per_m_K": {"a": 1.1, "b": 1.1, "c": 1.4}, "isotopically_pure_conductivity_W_per_m_K": 1.2, "conductivity_in_100_nm_grains_W_per_m_K": 1.1, "conductivity_by_axis_within_one_100_nm_grain_W_per_m_K": {"a": 1.0, "b": 1.0, "c": 1.3}, "frequency_below_which_heat_is_carried_in_100_nm_grains_cm-1": {"50%": 51, "90%": 141}, "percent_of_heat_by_the_lowest_three_branches_in_100_nm_grains": 80, "lattice_thermal_diffusivity_mm2_per_s": 0.41, "isochoric_heat_capacity_MJ_per_m3_K": 2.88, "heat_carriers": {"median_free_path_nm": 11, "median_speed_km_per_s": 2.9, "median_lifetime_ps": 2.7, "percent_of_heat_capacity_that_carries_half_the_heat": 0.37}, "frequency_below_which_heat_is_carried_cm-1": {"50%": 48, "90%": 130}, "percent_of_heat_by_frequency_cm-1": {"0 to 50": 51, "50 to 75": 31, "75 to 100": 4, "100 to 125": 3, "125 to 150": 3, "150 to 175": 1, "175 to 200": 1, "200 to 225": 1, "225 to 250": 1, "over 250": 5}, "percent_of_heat_by_branch": {"1": 30, "2": 32, "3": 21, "4": 1, "5": 1, "6": 0, "7 to 96": 16}, "modes_that_carry_the_most_heat": [{"branch": 3, "at": "q = (1/3, 0, 0)", "equivalent_wavevectors": 6, "frequency_cm-1": 52, "speed_km_per_s": 4.7, "lifetime_ps": 2.8, "percent_of_heat": 8.8}, {"branch": 2, "at": "q = (1/3, 0, 0)", "equivalent_wavevectors": 6, "frequency_cm-1": 36, "speed_km_per_s": 3.3, "lifetime_ps": 5.2, "percent_of_heat": 8.0}, {"branch": 2, "at": "q = (0, 1/3, 1/5)", "equivalent_wavevectors": 6, "frequency_cm-1": 38, "speed_km_per_s": 3.1, "lifetime_ps": 6.2, "percent_of_heat": 6.7}, {"branch": 1, "at": "q = (0, 1/3, 1/5)", "equivalent_wavevectors": 6, "frequency_cm-1": 36, "speed_km_per_s": 2.9, "lifetime_ps": 7.0, "percent_of_heat": 6.5}, {"branch": 1, "at": "q = (1/3, 0, 0)", "equivalent_wavevectors": 6, "frequency_cm-1": 27, "speed_km_per_s": 2.5, "lifetime_ps": 6.3, "percent_of_heat": 5.8}, {"branch": 3, "at": "q = (0, 0, 1/5)", "equivalent_wavevectors": 2, "frequency_cm-1": 46, "speed_km_per_s": 6.0, "lifetime_ps": 4.4, "percent_of_heat": 5.2}, {"branch": 2, "at": "q = (1/3, 0, 1/5)", "equivalent_wavevectors": 6, "frequency_cm-1": 38, "speed_km_per_s": 2.9, "lifetime_ps": 4.3, "percent_of_heat": 4.1}, {"branch": 1, "at": "q = (1/3, 0, 1/5)", "equivalent_wavevectors": 6, "frequency_cm-1": 36, "speed_km_per_s": 3.0, "lifetime_ps": 3.5, "percent_of_heat": 3.6}], "heat_capacity_weighted_anharmonic_linewidth_percent_of_frequency": 6.8, "cubic_forces_at_classical_thermal_displacements_percent_of_harmonic": 19, "four_phonon_percent_of_heat_carrying_phonons_scattering": 16, "tunnelling_percent_of_conductivity": 46}, "structure": {"cell": {"a": 12.254, "c": 9.199}, "sites": [["Sr", "18f", 0.0324, 0.4661, 0.3078], ["Cd", "3a", 0, 0, 0], ["Sn", "3b", 0, 0, 0.5], ["B", "18f", 0.0573, 0.1916, 0.2392], ["O", "18f", 0.0105, 0.264, 0.1868], ["O", "18f", 0.0285, 0.8677, 0.1591], ["O", "18f", 0.0371, 0.1591, 0.3874]], "relaxed_in": "r²SCAN", "starting_structure": "a calculated one from the Materials Cloud three-dimensional crystals database, as copied in the data set Massive Atomic Diversity"}, "ground_state": {"method": "r²SCAN", "program": "dft", "energy_above_hull_meV_per_atom": 0, "magnetic_order": "none"}, "notes_on_the_results": {"notes": ["The conductivity would be 11% higher without four-phonon scattering, and unchanged in the relaxation-time approximation.", "Our own correction for the longest sound waves, which phono3py's mesh samples poorly, gives 12% of the conductivity.", "The grains' walls are taken to scatter every phonon. The conductivity in grains includes 0.55 W/(m K) of tunnelling, which was calculated again with the walls' scattering added to the modes' widths. The values by axis within one grain include tunnelling.", "Tunnelling isn't calculated again for the mean values without four-phonon scattering and with one isotope of each element, but is held at 0.55 W/(m K).", "By the fitted force constants, the lowest optical mode at Γ is 84 cm⁻¹, moving the atoms mostly perpendicular to c, with 72% of its kinetic energy on Sr and 15% on Cd; and the lowest mode of the waves that double the cell, at q = (1/2, 0, 1/2), is 60 cm⁻¹, with 59% of its kinetic energy on Sr, 21% on O (11% on O3) and 16% on Sn. A mode can be low because its atoms are heavy, so these shares needn't show which atom is held most loosely.", "At 600 K its phonons are strongly damped. Heat then also shifts their frequencies, which is left out, and can change the value by a third or more.", "A separate calculation of its harmonic spectrum, by frozen waves, found no imaginary mode at its own wavevectors."]}, "run_times": {"this_property": ["Drawing of randomly displaced supercells: 2 s on 4 vCPUs (AMD EPYC).", "r²SCAN single point, 50 runs: from 11 s (128 atoms, 2 k-points) to 51 s (160 atoms, 2×2×2 k-mesh) on 16 vCPUs, summing to 16 min.", "r²SCAN single point, 2 runs (96 atoms, 2 k-points): 23 s each on 4 vCPUs (AMD EPYC).", "r²SCAN DFPT permittivity and Born charges with their ground state (32 atoms, 3×3×3 k-mesh, further k-points of its own for the field's response): 18 s on 16 vCPUs (Intel Xeon).", "phono3py and FourPhonon, phonon Boltzmann transport with three-phonon scattering and randomly sampled four-phonon processes, after a fit of force constants to given forces (32 atoms, 135 three-phonon q-points): 6.5 min on 16 vCPUs (AMD EPYC).", "Together these used 6.1 vCPU-hours."]}}